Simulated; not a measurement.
{"formula": "Sr3In2As4", "space_group": "Pnnm", "property": "orbital make-up of the electronic states", "method": {"name": "r²SCAN+rVV10, with Löwdin's projections of the states", "program": "our DFT code", "known_error": "In our tests on 61 crystals, our DFT code and VASP agreed within 0.05 eV on a centre and 1 point on a share nine times in ten, but another choice of orbitals often changes a share by 10 to 60% of itself, and typically moves a centre by 0.1 eV, or by 0.3 for an early metal's d and 0.7 for a metal's p."}, "notes": ["Our DFT code projects the states on free atoms' orbitals, made orthogonal by Löwdin's method, and our own script averages over energy, so counts and shares are approximate.", "A shell's centre is the mean energy of the middle 80% of its filled states, over all its element's atoms, and its marks are the means around their 10% and 90% points. Its count includes its share of the bonds, so a formally empty shell has one too.", "Energies are from the valence-band top, and states are counted down to −17 eV. A shell may have gaps between its marks, so its centre is a mean and needn't be a level. Weight in a distant band can pull a mark far out, and the centre too.", "The shares of the highest filled and the lowest empty state are means over any states that are degenerate with them. Those within 0.3 eV can differ, since a flatter band nearby can outweigh that state.", "The rest of the states lies in shells that aren't named, such as most elements' outer s, or in no orbital, as between the atoms. Most metals' empty p shells aren't projected on, so their neighbours' counts and shares take in part of that weight.", "The empty d shell of Sr is projected on for the shares, and not for the counts.", "The d shell of Sr is wide enough to take in part of the neighbours' states, so its weight in the filled states can be too high.", "These states are calculated without spin–orbit coupling, which would split In 5p."], "caution": "Some of these results are doubtful; see the notes after them.", "structure": {"cell": {"a": 6.951, "b": 16.661, "c": 4.433}, "sites": [["Sr", "2a", 0, 0, 0], ["Sr", "4g", 0.2914, 0.1982, 0], ["In", "4g", 0.1363, 0.4144, 0], ["As", "4g", 0.2384, 0.8327, 0], ["As", "4g", 0.2431, 0.569, 0]], "relaxed_in": "r²SCAN+rVV10", "starting_structure": "a calculated one from the Alexandria database"}, "values": {"filled_shells": {"In 5s": {"electrons_per_atom": 1.1, "centre_eV": -5.97, "lower_mark_eV": -10.8, "upper_mark_eV": -4.3}, "In 5p": {"electrons_per_atom": 1.8, "centre_eV": null, "lower_mark_eV": null, "upper_mark_eV": -1.5}, "As 4s": {"electrons_per_atom": 1.7, "centre_eV": -10.11, "lower_mark_eV": -10.9, "upper_mark_eV": -6.9}, "As 4p": {"electrons_per_atom": 4.3, "centre_eV": -1.84, "lower_mark_eV": -4.2, "upper_mark_eV": -0.8}}, "shares_within_0.3_eV_of_the_valence_band_top_percent": {"As 4p": 88, "Sr 4d": 8, "In 5p": 2, "the rest": 2}, "shares_within_0.3_eV_of_the_conduction_band_bottom_percent": {"As 4p": 26, "In 5s": 23, "As 4s": 18, "Sr 4d": 13, "In 5p": 8, "the rest": 13}, "shares_of_the_highest_filled_state_percent": {"As 4p": 95, "Sr 4d": 2, "the rest": 3}, "shares_of_the_lowest_empty_state_percent": {"In 5s": 25, "As 4s": 23, "As 4p": 17, "Sr 4d": 10, "In 5p": 7, "the rest": 17}}, "ground_state": {"method": "r²SCAN+rVV10", "program": "our DFT code", "energy_above_hull_meV_per_atom": 0, "magnetic_order": "none"}, "notes_on_the_results": {"notes": ["Part of In 5p lies far down, among the s bands, which pull its lower mark down to −10.2 eV, and can pull its centre too, which comes out at −4.22 eV, so neither is given as a value.", "At the conduction-band bottom the band is so light that few k-points lie near it, so the shares within 0.3 eV of it may be off by 10 points.", "The remaining notes are on the crystal's structure and ground state.", "Learned potentials relaxed some other structures of this formula and put them higher, and DFT didn't calculate them, so one may still be lower.", "At its size, the gap in r²SCAN+rVV10 is typically 20 to 40% too narrow, by our tests, and can be under half the real one."]}, "run_times": {"this_property": ["Our DFT code, r²SCAN+rVV10 single point with density of states, 2 runs (18 atoms, 105 k-points, 416-point k-mesh for the density of states): 68 to 75 s each on 16 vCPUs (AMD EPYC).", "Of these, the runs added for the analysis of the shells (methods run: r²SCAN+rVV10) used 18 vCPU-minutes.", "Of these, the runs added for the analysis of the band edges (methods run: r²SCAN+rVV10) used 20 vCPU-minutes.", "A calculation may also rest on runs that weren't added for it."]}}